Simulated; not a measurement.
{"formula": "SnOF2", "space_group": "Pca2_1", "property": "Raman spectrum", "method": {"name": "harmonic modes at Γ, from force constants by displacements in r²SCAN+rVV10, and Born charges and Raman tensors by perturbation theory in r²SCAN, with Placzek's formula for a powder's areas at 532 nm and 300 K, off resonance", "program": "The DFT code, with our own scripts for the modes, their symmetries and their areas", "known_error": "In our tests on 40 insulators, half of 110 measured Raman lines were met within 1.4%, and nine in ten within 7%; the line of largest area was the one that is measured strongest in 8 of 10 crystals (whose spectra we took from memory), and no efficiency was set against a measured one."}, "notes": ["Strongest means of largest area. Widths aren't calculated, and a narrow line may stand taller.", "Only a few kinds of bond are examined in naming a mode's motion, so it may also stretch others.", "Stability away from Γ wasn't calculated.", "The values leave out spin–orbit coupling.", "The remaining notes are on the crystal's structure and ground state.", "The gap of a halide in r²SCAN+rVV10 is typically 25 to 35% too narrow, by our tests."], "caution": "Some of these results are doubtful; see the notes after them.", "values": {"lines_allowed_by_symmetry": 45, "strongest_line_cm-1": 198, "strongest_line_percent_of_area": 36, "strongest_line_efficiency_1e-9_per_cm_per_sr": 120, "total_efficiency_1e-9_per_cm_per_sr": 330, "lines": [{"frequency_cm-1": 79, "symmetry": "B2", "area_percent_of_strongest": 11, "kinetic_energy_and_motion": "F 99%"}, {"frequency_cm-1": 80, "symmetry": "A1", "area_percent_of_strongest": 7, "kinetic_energy_and_motion": "F 86%"}, {"frequency_cm-1": 99, "symmetry": "B2", "area_percent_of_strongest": 1, "kinetic_energy_and_motion": "Sn 63%, F 32%"}, {"frequency_cm-1": 105, "symmetry": "B1", "area_percent_of_strongest": 2, "kinetic_energy_and_motion": "Sn 66%, F 29%"}, {"frequency_cm-1": 105, "symmetry": "A1", "area_percent_of_strongest": 2, "kinetic_energy_and_motion": "F 91%"}, {"frequency_cm-1": 107, "symmetry": "A2", "area_percent_of_strongest": 3, "kinetic_energy_and_motion": "F 52%, Sn 46%"}, {"frequency_cm-1": 129, "symmetry": "B2", "area_percent_of_strongest": 1, "kinetic_energy_and_motion": "F 82%, Sn 18%"}, {"frequency_cm-1": 130, "symmetry": "A2", "area_percent_of_strongest": "<1", "kinetic_energy_and_motion": "Sn 81%"}, {"frequency_cm-1": 140, "symmetry": "B1", "area_percent_of_strongest": 2, "kinetic_energy_and_motion": "F 72%, Sn 25%"}, {"frequency_cm-1": 149, "symmetry": "A1", "area_percent_of_strongest": 8, "kinetic_energy_and_motion": "Sn 55%, F 29%, O 16%"}, {"frequency_cm-1": 162, "symmetry": "A2", "area_percent_of_strongest": "<1", "kinetic_energy_and_motion": "Sn 52%, F 47%"}, {"frequency_cm-1": 175, "symmetry": "A2", "area_percent_of_strongest": "<1", "kinetic_energy_and_motion": "Sn 74%, F 23%"}, {"frequency_cm-1": 190, "symmetry": "B1", "area_percent_of_strongest": 5, "kinetic_energy_and_motion": "F 68%, O 19%"}, {"frequency_cm-1": 198, "symmetry": "A1", "area_percent_of_strongest": 100, "kinetic_energy_and_motion": "Sn 49%, F 48%"}, {"frequency_cm-1": 200, "symmetry": "B2", "area_percent_of_strongest": 13, "kinetic_energy_and_motion": "F 76%, Sn 21%"}, {"frequency_cm-1": 210, "symmetry": "A1", "area_percent_of_strongest": 20, "kinetic_energy_and_motion": "F 60%, Sn 34%"}, {"frequency_cm-1": 218, "symmetry": "A2", "area_percent_of_strongest": "<1", "kinetic_energy_and_motion": "F 96%"}, {"frequency_cm-1": 229, "symmetry": "B1", "area_percent_of_strongest": 6, "kinetic_energy_and_motion": "F 73%, Sn 26%"}, {"frequency_cm-1": 242, "symmetry": "A2", "area_percent_of_strongest": "<1", "kinetic_energy_and_motion": "F 93%"}, {"frequency_cm-1": 245, "symmetry": "B2", "area_percent_of_strongest": 1, "kinetic_energy_and_motion": "Sn 63%, F 29%"}, {"frequency_cm-1": 265, "symmetry": "A1", "area_percent_of_strongest": 9, "kinetic_energy_and_motion": "O 69%, Sn 22%"}, {"frequency_cm-1": 266, "symmetry": "B1", "area_percent_of_strongest": 3, "kinetic_energy_and_motion": "Sn 58%, F 39%"}, {"frequency_cm-1": 318, "symmetry": "B1", "area_percent_of_strongest": "<1", "kinetic_energy_and_motion": "O 65%, F 31%"}, {"frequency_cm-1": 324, "symmetry": "B2", "area_percent_of_strongest": "<1", "kinetic_energy_and_motion": "O 64%, Sn 23%"}, {"frequency_cm-1": 324, "symmetry": "A2", "area_percent_of_strongest": "<1", "kinetic_energy_and_motion": "F 42%, O 37%, Sn 20%"}, {"frequency_cm-1": 362, "symmetry": "B1", "area_percent_of_strongest": "<1", "kinetic_energy_and_motion": "F 78%, Sn 19%"}, {"frequency_cm-1": 369, "symmetry": "A1", "area_percent_of_strongest": 5, "kinetic_energy_and_motion": "F 70%, Sn 20%"}, {"frequency_cm-1": 382, "symmetry": "B2", "area_percent_of_strongest": "<1", "kinetic_energy_and_motion": "F 70%, Sn 15%"}, {"frequency_cm-1": 404, "symmetry": "A2", "area_percent_of_strongest": "<1", "kinetic_energy_and_motion": "F 50%, O 48%"}, {"frequency_cm-1": 422, "symmetry": "A1", "area_percent_of_strongest": 4, "kinetic_energy_and_motion": "F 85%; stretches Sn–F"}, {"frequency_cm-1": 428, "symmetry": "B2", "area_percent_of_strongest": "<1", "kinetic_energy_and_motion": "F 87%; stretches Sn–F"}, {"frequency_cm-1": 476, "symmetry": "B1", "area_percent_of_strongest": 3, "kinetic_energy_and_motion": "F 59%, O 40%; stretches Sn–F"}, {"frequency_cm-1": 480, "symmetry": "A1", "area_percent_of_strongest": "<1", "kinetic_energy_and_motion": "O 81%"}, {"frequency_cm-1": 490, "symmetry": "A2", "area_percent_of_strongest": 1, "kinetic_energy_and_motion": "F 80%, O 16%; stretches Sn–F"}, {"frequency_cm-1": 540, "symmetry": "B1", "area_percent_of_strongest": "<1", "kinetic_energy_and_motion": "O 56%, F 38%; stretches Sn–F"}, {"frequency_cm-1": 571, "symmetry": "A1", "area_percent_of_strongest": 7, "kinetic_energy_and_motion": "O 88%"}, {"frequency_cm-1": 572, "symmetry": "B2", "area_percent_of_strongest": 3, "kinetic_energy_and_motion": "O 94%"}, {"frequency_cm-1": 584, "symmetry": "A2", "area_percent_of_strongest": "<1", "kinetic_energy_and_motion": "O 82%, F 16%"}, {"frequency_cm-1": 637, "symmetry": "B1", "area_percent_of_strongest": 2, "kinetic_energy_and_motion": "O 89%"}, {"frequency_cm-1": 641, "symmetry": "A2", "area_percent_of_strongest": "<1", "kinetic_energy_and_motion": "O 82%"}, {"frequency_cm-1": 653, "symmetry": "B2", "area_percent_of_strongest": 1, "kinetic_energy_and_motion": "O 93%"}, {"frequency_cm-1": 659, "symmetry": "B2", "area_percent_of_strongest": 2, "kinetic_energy_and_motion": "F 85%; stretches Sn–F"}, {"frequency_cm-1": 661, "symmetry": "A2", "area_percent_of_strongest": "<1", "kinetic_energy_and_motion": "F 74%, O 16%; stretches Sn–F"}, {"frequency_cm-1": 661, "symmetry": "B1", "area_percent_of_strongest": 3, "kinetic_energy_and_motion": "F 83%; stretches Sn–F"}, {"frequency_cm-1": 684, "symmetry": "A1", "area_percent_of_strongest": 47, "kinetic_energy_and_motion": "F 82%, Sn 16%; stretches Sn–F"}], "optical_modes_by_where_symmetry_allows_them": {"Raman": "12A2", "Raman and infrared": "11A1 + 11B1 + 11B2"}, "mean_electronic_permittivity": 2.95}, "structure": {"cell": {"a": 5.159, "b": 7.509, "c": 5.164}, "sites": [["Sn", "4a", 0.0125, 0.1674, 0], ["O", "4a", 0.1461, 0.0628, 0.3478], ["F", "4a", 0.1701, 0.3881, 0.0748], ["F", "4a", 0.1811, 0.7407, 0.1782]], "relaxed_in": "r²SCAN+rVV10", "starting_structure": "a calculated one from the Open Quantum Materials Database"}, "ground_state": {"method": "r²SCAN+rVV10", "program": "dft", "energy_above_hull_meV_per_atom": 90, "magnetic_order": "none"}, "notes_on_the_results": {"notes": ["In the vibration at 198 cm⁻¹, with the largest move of an atom taken as 0.1 Å, the first-order changes of length include 0.00 to +0.03 Å for Sn–F (1.89 to 2.06 Å long, and changing most at 2.06) and −0.04 to −0.02 Å for Sn–O (2.07 to 2.08 Å long).", "For the three strongest lines, the sites with at least 15% of the kinetic energy are: Sn (49%), F2 (30%) and F1 (18%) in the A1 line at 198 cm⁻¹; F1 (82%) and Sn (16%) in the A1 line at 684 cm⁻¹; F2 (40%), Sn (34%) and F1 (20%) in the A1 line at 210 cm⁻¹. An element's sites are numbered in the structure's order.", "With a least direct gap of only 2.99 eV in r²SCAN+rVV10, the Raman strengths are rough, and in our test a gap of 1.2 eV gave ZnO the wrong strongest line. They grow fast as a gap narrows, so any error in the gap shows in them, and a laser of 2.33 eV that is near the real gap, or above it, gives other strengths, by resonance.", "Polar modes are given at their transverse frequencies, with only the Raman area that is scattered within about 15 cm⁻¹ of those. Their longitudinal and oblique waves scatter at other frequencies, up to 709 cm⁻¹, and are left out of the lines, the total and the shares.", "The remaining notes are on the crystal's structure and ground state.", "In a separate calculation of its elastic constants at 0 K, a strain lowered the structure's energy, so it came out mechanically unstable. These values are for it undistorted."]}, "run_times": {"this_property": ["r²SCAN+rVV10 finite-difference Γ-point phonons with their ground state (16 atoms, 72 k-points): 2.2 min on 16 vCPUs (Intel Xeon).", "r²SCAN DFPT permittivity and Born charges with their ground state (16 atoms, 72 k-points, further k-points of its own for the field's response): 34 s on 16 vCPUs (Intel Xeon).", "r²SCAN DFPT Raman tensors and χ⁽²⁾ with their ground state (16 atoms, 75 k-points, further k-points of its own for the field's response): 7.8 min on 16 vCPUs (Intel Xeon).", "Together these used 2.8 vCPU-hours."]}}